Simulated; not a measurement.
{"material": "amorphous SiO₂/largely crystalline HfO₂ with an oxide layer of 50% Dy and 50% Zr, at 10.9×10¹⁴ cations/cm²", "family": "thinner and thicker dipole layers between amorphous silica and largely crystalline hafnia", "design": {"dopant": "Dy", "codopant": "Zr", "share": 50, "cations": 12}, "added_cations_1e14_per_cm2": {"Dy": 5.44, "Zr": 5.44}, "method": "Learned potentials made this structure. NEP89 quenched the two films, and PET-MAD relaxed them, and then, with every mass set to 25 u, melted the middle of the stack at 5000 K, held it at 3200 K for 4.5 ps, cooled it to 1400 K in 9 ps and then to 100 K, and relaxed it. r²SCAN in our DFT code at 500 eV (PAW, Γ point, dipole correction) then relaxed it for up to 12 steps, towards 0.12 eV/Å. Atoms tagged 0 stayed where the potentials put them, and those tagged 2 moved as one body. The undoped stacks' and crystalline oxides' values were calculated beforehand in our DFT code, with the same PAW files. A threshold shift is the vacuum step of a blank, which is the same stack with a layer of HfO₂, less this stack's. The learned potential is poor for open 4f shells, so it melted Y in place of Dy, and only the DFT relaxation tells the two apart. There Dy is trivalent, with its 4f electrons held in the core, so their levels are left out of the gap. The blank's layer has as many cations as this one. What HSE06 adds to the blank is taken from a blank with eight. No cell was tested for whether bonds still join the silica to the hafnia.", "check_against_measurements": "At this dose the method failed its check. With La, Al and Y, mean shifts from the blank were 0.37 V off, where predicting no shift gives 0.29, though the three came out in the measured order. From the stack with no layer, which wasn't the check's zero, they were 0.20 V off. The measured values were interpolated or scaled from other doses, and the other elements and quantities are unchecked at this one. Measured with Dy alone, in other stacks: about −0.25 V from a 1 nm cap, of which an unknown share reached the interface (Van Elshocht et al., Journal of Vacuum Science and Technology B 27, 209, 2009). No measured shift was compared for Zr.", "limits": "There is no silicon channel, gate metal or fixed charge, and the layer was put at the interface by hand. The potentials have no explicit long-range electrostatics. PET-MAD's energies favour large dipoles more than r²SCAN's do, so it probably exaggerates differences between layers. The slab's free faces can set its gap. The melt's height is fixed by an assumed volume for each oxide, which the added thickness mostly repeats.", "note": "This is one small glass. Its step scatters from glass to glass by 0.6 to 1.2 V, depending on the layer, so only the mean of many is a prediction. A state's shares are as our DFT code divides it among the atoms, and another division would give other shares.", "caution": "Some of these results are doubtful; see the notes after them.", "zero_of_the_shifts": "The blank only adds HfO₂ to HfO₂, which should shift nothing, yet its vacuum step lies 0.41 ± 0.05 V from that of the stack with no layer, for an unknown cause. So the zero of these shifts is unsure by about that much, and those from the blank were mostly more negative than the measured ones. This layer's mean shift is negative from the blank and positive from the stack with no layer, so the calculation doesn't show which way it moves a threshold.", "threshold_shift_of_all_cells_V": {"mean": -0.297, "standard_error": 0.068, "cells": 128, "mean_from_the_stack_with_no_layer": 0.113}, "r2SCAN": {"vacuum_step_hafnia_less_silica_eV": -1.845, "slab_gap_eV": 4.27, "highest_filled_state_shares": {"O": 0.95, "Si": 0.0, "Hf": 0.01, "Zr": 0.02, "Dy": 0.01}, "lowest_empty_state_shares": {"O": 0.4, "Si": 0.0, "Hf": 0.52, "Zr": 0.07, "Dy": 0.01}, "threshold_shift_V": 0.778, "largest_force_left_eV_per_angstrom": 0.089, "dopants": {"Dy": {"effective_coordination_number": 5.59, "oxygen_bond_angstrom": 2.244, "share_of_its_oxygens_on_Si": 0.25, "share_of_its_oxygens_on_Hf": 0.54}, "Zr": {"effective_coordination_number": 5.22, "oxygen_bond_angstrom": 2.074, "share_of_its_oxygens_on_Si": 0.33, "share_of_its_oxygens_on_Hf": 0.44}}, "Si_O_Si_bridges": 43, "oxygens_on_one_Si": 11, "O_O_bonds": 0}, "structure_from_the_learned_potentials": {"cell_angstrom": [10.5, 10.5, 30.0], "elements": "O O Si O Si O Si O O O O Si O Si O O Si O O O O O O Si O O O O Si O O O Si Si Si O O Si O O Si O Si O O Si Si O O Si O Si Si O Si Si O O O O O O O O O O O Si O O Si Si Hf O O Hf O Hf Hf O O O O O O Hf O Hf O O O O O Hf Hf O Hf Hf O O Hf Hf O O Hf Hf Hf O O Hf O Hf O O O O O O Hf Hf O O O Hf O Hf O O O O O O O O O O O O Hf O O O Hf Hf O O Zr O O Zr Dy O O Zr Dy O O Dy O O Zr O O O O O O O O O O Zr Dy Dy Zr Dy O", "tags": "111000110001001010101111110011110111101001001100010100001011100110110101222222112212222211212222122111211211212111222212121211211121111121121121111111111111111111111111111111111", "positions_angstrom": [[6.89, 3.146, 10.406], [2.128, 3.804, 9.295], [0.51, 6.156, 10.549], [10.055, 2.446, 8.829], [4.059, 4.326, 5.879], [10.076, 6.903, 7.671], [3.361, 9.906, 13.14], [7.929, 1.589, 12.198], [9.13, 8.247, 5.792], [6.52, 6.773, 7.634], [8.006, 0.011, 5.724], [5.191, 9.402, 10.722], [5.602, 4.932, 5.813], [1.937, 6.441, 5.571], [1.209, 7.304, 9.62], [5.473, 0.71, 6.462], [2.053, 4.667, 12.724], [7.048, 4.171, 7.866], [7.419, 6.902, 12.412], [9.766, 10.467, 7.577], [8.904, 0.43, 10.047], [5.522, 8.127, 9.755], [4.288, 9.078, 12.045], [3.53, 1.198, 9.333], [4.964, 4.902, 9.472], [9.719, 6.733, 11.32], [3.003, 5.303, 5.033], [2.064, 6.485, 7.196], [8.092, 0.125, 11.399], [7.953, 4.028, 12.855], [4.371, 2.58, 9.398], [1.037, 6.747, 16.621], [3.913, 1.186, 6.306], [8.125, 6.793, 10.959], [6.555, 4.42, 9.453], [6.172, 9.122, 19.157], [0.702, 4.304, 13.542], [9.46, 9.825, 6.087], [7.454, 5.56, 10.149], [7.665, 1.368, 7.919], [1.809, 9.397, 5.829], [8.039, 7.924, 9.75], [6.841, 5.403, 6.811], [6.835, 9.361, 7.838], [1.916, 9.215, 13.445], [0.576, 3.4, 9.71], [6.793, 7.977, 8.693], [0.389, 10.054, 5.303], [3.007, 0.001, 5.596], [4.886, 0.207, 15.868], [3.948, 2.685, 5.587], [3.709, 3.984, 8.891], [1.074, 7.456, 8.032], [0.328, 6.162, 5.266], [9.141, 1.09, 8.593], [9.542, 6.713, 6.144], [6.746, 7.348, 15.355], [3.537, 4.511, 7.36], [4.444, 10.449, 9.733], [4.102, 10.032, 14.616], [10.422, 4.888, 9.72], [3.166, 1.264, 7.751], [1.465, 8.93, 7.391], [8.169, 1.443, 17.36], [6.597, 10.07, 11.21], [2.218, 7.992, 5.067], [3.228, 0.894, 12.546], [7.003, 2.983, 12.02], [8.254, 5.712, 6.031], [2.214, 1.249, 10.276], [6.946, 0.243, 6.968], [1.974, 1.795, 11.844], [9.875, 8.873, 24.53], [2.871, 2.376, 22.961], [8.12, 4.78, 24.956], [8.123, 0.966, 23.441], [9.869, 2.378, 22.958], [4.622, 0.966, 23.444], [4.709, 5.003, 19.0], [9.858, 0.94, 19.306], [2.871, 7.623, 22.944], [1.123, 10.018, 24.962], [8.398, 8.979, 20.471], [8.126, 10.022, 24.962], [9.873, 5.096, 23.142], [6.373, 8.874, 24.534], [6.371, 10.35, 23.152], [1.124, 6.211, 23.424], [4.567, 6.547, 21.252], [8.165, 3.693, 21.071], [4.619, 10.021, 24.967], [10.138, 6.486, 19.27], [9.878, 7.624, 22.942], [2.873, 3.629, 24.542], [6.372, 3.632, 24.537], [8.12, 2.336, 24.913], [2.89, 2.642, 20.884], [9.871, 3.63, 24.54], [9.874, 10.35, 23.146], [9.471, 0.894, 14.626], [1.125, 5.025, 19.419], [10.035, 2.394, 17.452], [4.624, 2.334, 24.918], [6.248, 6.476, 19.332], [6.287, 7.806, 20.835], [1.123, 0.965, 23.44], [9.819, 2.433, 20.86], [1.201, 6.438, 21.308], [1.122, 7.575, 24.9], [9.957, 7.747, 20.875], [1.123, 4.774, 24.958], [2.879, 2.535, 17.349], [4.594, 1.267, 21.311], [1.041, 8.999, 20.736], [6.373, 5.097, 23.136], [8.125, 7.581, 24.895], [6.368, 2.376, 22.957], [2.874, 5.094, 23.144], [2.884, 7.765, 20.832], [8.123, 6.214, 23.422], [9.26, 6.154, 15.095], [4.624, 4.778, 24.958], [8.116, 6.58, 21.3], [2.872, 8.872, 24.532], [1.148, 1.228, 21.234], [7.949, 10.493, 19.202], [1.118, 2.331, 24.914], [4.736, 3.784, 20.77], [8.092, 1.157, 21.21], [1.165, 1.257, 17.448], [6.375, 7.627, 22.943], [9.65, 8.896, 15.251], [1.048, 3.743, 20.953], [2.933, 1.301, 19.336], [9.791, 3.648, 19.055], [0.65, 8.993, 17.945], [4.626, 7.58, 24.895], [3.05, 9.175, 19.126], [6.452, 2.66, 20.799], [2.872, 10.348, 23.148], [2.867, 3.891, 19.198], [2.678, 6.46, 19.19], [4.623, 6.213, 23.423], [1.237, 10.448, 19.226], [9.023, 9.7, 12.335], [5.553, 2.878, 12.678], [4.616, 10.479, 19.672], [4.594, 9.059, 21.138], [0.793, 1.147, 12.841], [7.515, 5.961, 14.207], [8.185, 5.314, 19.464], [6.58, 3.903, 18.911], [8.318, 9.216, 17.598], [4.406, 3.615, 14.128], [2.694, 7.803, 17.412], [6.28, 1.214, 19.304], [6.099, 4.447, 15.007], [0.508, 4.954, 15.557], [1.181, 3.913, 17.397], [5.844, 9.542, 16.484], [9.747, 7.739, 16.889], [5.958, 1.389, 15.45], [8.144, 6.558, 17.534], [4.592, 3.709, 17.426], [2.769, 3.246, 12.315], [4.621, 6.688, 17.409], [9.459, 3.374, 15.809], [1.696, 5.719, 11.566], [3.108, 2.774, 15.386], [3.97, 0.708, 17.109], [0.584, 2.841, 11.235], [6.406, 7.655, 17.324], [7.922, 10.37, 15.751], [6.603, 3.088, 16.76], [10.499, 9.909, 13.66], [9.71, 2.671, 13.37], [3.189, 5.211, 13.762]]}, "structure_after_r2SCAN": {"cell_angstrom": [10.5, 10.5, 30.0], "elements": "O O Si O Si O Si O O O O Si O Si O O Si O O O O O O Si O O O O Si O O O Si Si Si O O Si O O Si O Si O O Si Si O O Si O Si Si O Si Si O O O O O O O O O O O Si O O Si Si Hf O O Hf O Hf Hf O O O O O O Hf O Hf O O O O O Hf Hf O Hf Hf O O Hf Hf O O Hf Hf Hf O O Hf O Hf O O O O O O Hf Hf O O O Hf O Hf O O O O O O O O O O O O Hf O O O Hf Hf O O Zr O O Zr Dy O O Zr Dy O O Dy O O Zr O O O O O O O O O O Zr Dy Dy Zr Dy O", "tags": "111000110001001010101111110011110111101001001100010100001011100110110101222222112212222211212222122111211211212111222212121211211121111121121121111111111111111111111111111111111", "positions_angstrom": [[6.922, 3.099, 10.327], [2.137, 3.794, 9.283], [0.524, 6.152, 10.529], [10.055, 2.446, 8.829], [4.059, 4.326, 5.879], [10.076, 6.903, 7.671], [3.341, 9.838, 13.04], [7.904, 1.547, 12.169], [9.13, 8.247, 5.792], [6.52, 6.773, 7.634], [8.006, 0.011, 5.724], [5.184, 9.366, 10.679], [5.602, 4.932, 5.813], [1.937, 6.441, 5.571], [1.201, 7.327, 9.623], [5.473, 0.71, 6.462], [2.079, 4.604, 12.637], [7.048, 4.171, 7.866], [7.382, 6.9, 12.324], [9.766, 10.467, 7.577], [8.914, 0.404, 10.036], [5.517, 8.088, 9.734], [4.298, 9.006, 11.995], [3.535, 1.175, 9.317], [4.972, 4.881, 9.48], [9.729, 6.701, 11.317], [3.003, 5.303, 5.033], [2.064, 6.485, 7.196], [8.07, 0.092, 11.361], [7.954, 3.996, 12.738], [4.366, 2.561, 9.408], [1.032, 6.651, 16.428], [3.913, 1.186, 6.306], [8.143, 6.77, 10.912], [6.562, 4.406, 9.432], [6.155, 9.07, 18.878], [0.709, 4.225, 13.408], [9.46, 9.825, 6.087], [7.485, 5.529, 10.114], [7.665, 1.368, 7.919], [1.809, 9.397, 5.829], [8.055, 7.914, 9.727], [6.841, 5.403, 6.811], [6.835, 9.361, 7.838], [1.911, 9.114, 13.313], [0.582, 3.401, 9.68], [6.793, 7.977, 8.693], [0.389, 10.054, 5.303], [3.007, 0.001, 5.596], [4.886, 0.141, 15.707], [3.948, 2.685, 5.587], [3.718, 3.97, 8.888], [1.074, 7.456, 8.032], [0.328, 6.162, 5.266], [9.141, 1.09, 8.593], [9.542, 6.713, 6.144], [6.715, 7.304, 15.137], [3.537, 4.511, 7.36], [4.442, 10.421, 9.706], [4.01, 9.943, 14.54], [10.441, 4.893, 9.688], [3.166, 1.264, 7.751], [1.465, 8.93, 7.391], [8.137, 1.292, 17.087], [6.579, 10.048, 11.167], [2.218, 7.992, 5.067], [3.223, 0.826, 12.453], [6.999, 2.942, 11.935], [8.254, 5.712, 6.031], [2.188, 1.204, 10.208], [6.946, 0.243, 6.968], [1.973, 1.75, 11.766], [9.844, 8.786, 24.202], [2.84, 2.289, 22.633], [8.089, 4.693, 24.629], [8.092, 0.879, 23.114], [9.838, 2.291, 22.63], [4.591, 0.879, 23.117], [4.69, 4.951, 18.697], [9.835, 0.848, 18.989], [2.84, 7.537, 22.617], [1.092, 9.931, 24.634], [8.38, 8.89, 20.153], [8.095, 9.935, 24.635], [9.842, 5.009, 22.814], [6.342, 8.788, 24.206], [6.34, 10.264, 22.825], [1.093, 6.124, 23.097], [4.527, 6.459, 20.921], [8.139, 3.6, 20.78], [4.588, 9.934, 24.64], [10.101, 6.419, 18.934], [9.847, 7.537, 22.614], [2.842, 3.542, 24.215], [6.341, 3.545, 24.21], [8.089, 2.249, 24.586], [2.869, 2.606, 20.585], [9.84, 3.543, 24.212], [9.843, 10.263, 22.818], [9.598, 0.864, 14.632], [1.102, 4.974, 19.112], [10.008, 2.223, 17.119], [4.593, 2.247, 24.59], [6.239, 6.409, 19.053], [6.259, 7.745, 20.525], [1.092, 0.878, 23.112], [9.791, 2.351, 20.525], [1.162, 6.333, 20.981], [1.092, 7.488, 24.573], [9.927, 7.669, 20.555], [1.092, 4.687, 24.63], [2.858, 2.441, 17.112], [4.572, 1.19, 20.991], [1.018, 8.907, 20.447], [6.342, 5.01, 22.809], [8.094, 7.495, 24.568], [6.337, 2.29, 22.63], [2.843, 5.007, 22.816], [2.857, 7.709, 20.508], [8.092, 6.128, 23.095], [9.251, 6.132, 14.922], [4.593, 4.691, 24.631], [8.103, 6.493, 20.991], [2.841, 8.786, 24.205], [1.106, 1.14, 20.929], [7.905, 10.427, 18.887], [1.087, 2.244, 24.587], [4.71, 3.708, 20.484], [8.051, 1.063, 20.876], [1.172, 1.123, 17.148], [6.344, 7.54, 22.616], [9.657, 8.806, 15.054], [1.002, 3.656, 20.618], [2.877, 1.276, 19.06], [9.732, 3.527, 18.715], [0.608, 8.907, 17.7], [4.595, 7.494, 24.568], [3.012, 9.129, 18.816], [6.417, 2.584, 20.489], [2.842, 10.262, 22.821], [2.858, 3.886, 18.92], [2.614, 6.439, 18.873], [4.592, 6.126, 23.096], [1.21, 10.372, 18.946], [8.958, 9.678, 12.345], [5.536, 2.83, 12.547], [4.58, 10.436, 19.33], [4.554, 8.982, 20.805], [0.8, 1.09, 12.75], [7.504, 5.876, 14.053], [8.164, 5.217, 19.18], [6.536, 3.838, 18.642], [8.277, 9.104, 17.318], [4.414, 3.516, 14.032], [2.685, 7.766, 17.095], [6.246, 1.171, 18.965], [6.123, 4.368, 14.855], [0.441, 4.896, 15.379], [1.164, 3.756, 17.124], [5.863, 9.479, 16.259], [9.721, 7.63, 16.685], [5.91, 1.326, 15.213], [8.099, 6.448, 17.276], [4.566, 3.632, 17.125], [2.791, 3.188, 12.211], [4.593, 6.61, 17.162], [9.341, 3.347, 15.593], [1.731, 5.699, 11.516], [3.102, 2.537, 15.156], [4.04, 0.622, 17.004], [0.583, 2.812, 11.191], [6.394, 7.574, 17.082], [7.911, 10.222, 15.454], [6.63, 2.978, 16.55], [10.543, 9.858, 13.559], [9.706, 2.606, 13.266], [3.189, 5.118, 13.715]]}, "notes_on_the_results": {"known_limit": "Where our DFT code holds a lanthanide's 4f shell in the core, it uses pslibrary's PAW files with an added f projector. That projector was set by agreement with VASP, so a repeat in VASP isn't wholly independent. "}, "run_times": ["melt and quench of 2 cells with the learned potential PET-MAD, 64 runs (177 atoms): 2,281 to 5,021 s each on 4 vCPUs (AMD EPYC, Intel Xeon).", "r²SCAN relaxation in our DFT code, 128 runs (177 atoms): 111 to 1,542 s each on 16 vCPUs (AMD EPYC, Intel Xeon).", "HSE06 single point in our DFT code, 4 runs (177 atoms): 526 to 774 s each on 16 vCPUs (AMD EPYC)."]}